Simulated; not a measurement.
{"formula": "FeAl2SnO6", "space_group": "P1", "property": "band gap", "method": {"name": "HSE06, without phonons or spin–orbit coupling, but for the values that name the coupling", "program": "dft", "known_error": "In our tests on 44 magnetic insulators of 3d metals, HSE06 missed the measured gap, mostly an edge of absorption, by 0.7 eV on average, and was usually too wide."}, "notes": ["Whether the gap is direct is judged in the zone of the magnetic cell, which is twice as large as the crystal's primitive cell and folds its bands.", "That is with the moments along c, and is only an estimate, since a magnet's band edges may be other states in the two methods.", "The remaining notes are on the crystal's structure and ground state.", "r²SCAN+U can choose the wrong magnetic order, or give one to a crystal that really has none."], "structure": {"cell": {"a": 5.034, "b": 5.062, "c": 5.322, "alpha": 117.78, "beta": 90.49, "gamma": 119.8}, "sites": [["Fe", "1a", 0, 0, 0], ["Al", "1a", 0.2206, 0.4342, 0.6487], ["Al", "1a", 0.7217, 0.4351, 0.1446], ["Sn", "1a", 0.5108, 0.0137, 0.5177], ["O", "1a", 0.0894, 0.529, 0.3589], ["O", "1a", 0.3554, 0.2827, 0.8505], ["O", "1a", 0.4416, 0.2719, 0.3512], ["O", "1a", 0.578, 0.9151, 0.8521], ["O", "1a", 0.8375, 0.9157, 0.3586], ["O", "1a", 0.9405, 0.5031, 0.8501]], "relaxed_in": "r²SCAN+U (U = 2.5 eV on Fe)", "starting_structure": "a calculated one from the Alexandria database"}, "values": {"band_gap_eV": 2.04, "gap_type": "direct", "least_direct_gap_eV": 2.04, "band_gap_with_spin_orbit_eV": 2.04, "sizes_of_the_largest_moments_within_atomic_spheres_μB": {"Fe": 3.41}}, "ground_state": {"method": "r²SCAN+U", "program": "dft", "energy_above_hull_meV_per_atom": 80, "band_gap_eV": 1.55, "band_gap_with_spin_orbit_eV": 1.55, "magnetic_order": "antiferromagnetic"}, "notes_on_the_results": {"notes": ["Spin–orbit coupling doesn't change the gap in r²SCAN+U on this structure, and so is taken not to change HSE06's."]}, "run_times": {"this_property": ["HSE06 single point with band energies, 2 runs (20 atoms, 32 k-points, bands at 1 k-point, spin-polarised): 53 to 57 s each on 16 vCPUs (AMD EPYC).", "PBEsol+U single point, 2 runs (20 atoms, 18 k-points, spin-polarised): 11 to 15 s each on 4 vCPUs (AMD EPYC).", "PBEsol+U search for the lowest filling of the orbitals (20 atoms, 18 k-points, spin-polarised, light settings): 49 s on 4 vCPUs (AMD EPYC).", "Together these used 34 vCPU-minutes."]}}